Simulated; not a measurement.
{"formula": "Sr2Pt4Sn3Si", "space_group": "P-4m2", "property": "Bader charges", "method": {"name": "r²SCAN, with Bader's analysis of the density", "program": "our DFT code", "known_error": "In our tests on over 100 crystals, our DFT code's and VASP's mean charges of an element differed by 0.01 e in the median, and by about 0.3 e at most, in perchlorates, where our DFT code's match a calculation with all the electrons."}, "notes": ["Sites are numbered by element in the order of the structure's list, and are given only where an element's atoms differ by 0.05 e or more.", "A Bader charge is not an oxidation state: in a salt it's usually smaller, and in an alloy it also counts how the atoms share the space.", "Our own script averages the atoms' charges, and gives any maximum of the density on a bond between two like atoms of a non-metal or metalloid to those atoms.", "Electrons between the atoms, as in an electride, count as an atom's unless the density has a maximum there.", "The values leave out spin–orbit coupling."], "structure": {"cell": {"a": 4.585, "c": 10.513}, "sites": [["Sr", "2g", 0, 0.5, 0.2534], ["Pt", "1a", 0, 0, 0], ["Pt", "1b", 0.5, 0.5, 0], ["Pt", "2g", 0, 0.5, 0.6149], ["Sn", "1c", 0.5, 0.5, 0.5], ["Sn", "2g", 0, 0.5, 0.8702], ["Si", "1d", 0, 0, 0.5]], "relaxed_in": "r²SCAN", "starting_structure": "a calculated one from the Alexandria database"}, "values": {"mean_charges_e": {"Sr": 1.44, "Pt": -1.25, "Sn": 0.58, "Si": 0.41}, "charges_of_unlike_sites_e": {"Pt1": -1.04, "Pt2": -1.05, "Pt3": -1.47, "Sn1": 0.64, "Sn2": 0.54}, "mean_basin_volumes_Å3": {"Sr": 18.7, "Pt": 26.4, "Sn": 20.4, "Si": 17.1}}, "ground_state": {"method": "r²SCAN", "program": "our DFT code", "energy_above_hull_meV_per_atom": 71, "magnetic_order": "none"}, "run_times": {"this_property": ["Our DFT code, r²SCAN single point with Bader charges (10 atoms, 384 k-points): 45 s on 4 vCPUs (AMD EPYC)."]}}